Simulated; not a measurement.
{"formula": "K3NaV2Cl9", "space_group": "C2/m", "property": "magnetic ground state among collinear orders", "method": {"name": "r²SCAN+U+rVV10 (U = 1 eV on V)", "program": "dft", "known_error": "On oxides and halides with a U in our tests, it told rightly whether a magnet has a net moment or is an antiferromagnet in 158 of 184, missed measured ordered moments by 0.3 μB on average, and gave an order to 10 of 11 that really have none. Its competing phases and elements may have used any of our builds. Put on one zero, their energies agreed within 0.13 meV per atom in nine of ten, but about one magnetic run in fifty ended in another state."}, "notes": ["The moments are spins alone, and a site's is that within a sphere whose radius is about 0.4 of its atom's shortest bond.", "In our tests on five chlorides and bromides, the gap in r²SCAN with a U was up to 1.5 eV too narrow.", "With a U, an order of the d orbitals can distort a crystal far more than it really does."], "caution": "Some of these results are doubtful; see the notes after them.", "values": {"magnetic_order": "antiferromagnetic", "kind_of_order_is_decided_in_this_method": false, "net_moment_μB_per_formula_unit": 0.0, "site_moments_μB": {"V": [2.1, -2.1]}, "list_of_orders": [{"order": "spins opposed in 1/3 of the V–V pairs at 4.95 Å and 2/3 at 7.11 Å", "energy_meV_per_magnetic_atom": -5.4}, {"order": "the ground state's order (spins opposed in 2/3 of the V–V pairs at 4.95 Å and 1/3 at 7.11 Å)", "energy_meV_per_magnetic_atom": -4.8}, {"order": "spins opposed in 2/3 of the V–V pairs at 4.95 Å and 2/3 at 7.11 Å", "energy_meV_per_magnetic_atom": -3.6}, {"order": "spins opposed in 1/3 of the V–V pairs at 4.95 Å and 1/3 at 7.11 Å", "energy_meV_per_magnetic_atom": -1.7}, {"order": "parallel spins", "energy_meV_per_magnetic_atom": 0}, {"order": "spins opposed in all of the V–V pairs at 4.95 Å and none at 7.11 Å", "energy_meV_per_magnetic_atom": 21}]}, "structure": {"cell": {"a": 12.105, "b": 7.058, "c": 8.674, "beta": 90.51}, "sites": [["K", "2a", 0, 0, 0], ["K", "4i", 0.3318, 0, 0.3489], ["Na", "2c", 0, 0, 0.5], ["V", "4i", 0.3351, 0, 0.837], ["Cl", "2b", 0, 0.5, 0], ["Cl", "4e", 0.25, 0.25, 0], ["Cl", "4i", 0.1735, 0, 0.6821], ["Cl", "8j", 0.0861, 0.2591, 0.3194]], "relaxed_in": "r²SCAN+U+rVV10 (U = 1 eV on V)", "starting_structure": "a calculated one from the Alexandria database"}, "ground_state": {"method": "r²SCAN+U+rVV10", "program": "dft", "energy_above_hull_meV_per_atom": 40}, "notes_on_the_results": {"notes": ["By their coarse meshes of k-points, the list's energies can be several meV off.", "The crystal's relaxation began in space group P-3m1 with 15 atoms in the primitive cell, and didn't keep that symmetry.", "The magnetic order is undecided, since a last start reached a state below the one that is given, and no other orders were tried there. Spins are parallel out to 4.87 Å, and opposed in all of the V–V pairs at 4.98 Å and in all at 7.01 Å. The pairs that Cl bridges at over 140° are V–Cl–V at 4.87 Å (180°), all parallel; and V–Cl–V at 4.98 Å (180°), all opposed.", "This is the lowest state, but for one that is told of below, found from 13 collinear starts. The list's distances and energies, per V, are from rougher runs with fewer k-points, on the structure relaxed from parallel spins. With the two compared states relaxed and with the full k-points, this state lies 10.6 meV per V below parallel spins. The order that is lowest in the list has no final run to set against this one, so the pattern of the opposed spins is in doubt. The list leaves out further states, from +0.7 up.", "Relaxed from bonds that are long and short in turn from ion to ion, which the starting structure's symmetry forbids, the crystal reaches a state with parallel spins that lies 41 meV per V below the state that is given. That shifts atoms by up to 0.54 Å, and the gain includes any tilts or other moves that come with it. So it would distort, and the values are the undistorted crystal's.", "The electrons with a U may settle in several states, and this is the lowest that a search found in this cell. The orbitals with a U have less symmetry than the starting structure, and the atoms were free to follow."]}}